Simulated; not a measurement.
{"formula": "Cs3PuO4(OH)2·3H2O", "space_group": "C2/c", "property": "refractive index and optical absorption", "method": {"name": "r²SCAN by independent particles, moved to HSE06's gap, without excitons, local fields, phonons or spin–orbit coupling", "program": "dft", "known_error": "We have no test on magnets, and in our tests on 54 other crystals with direct gaps over 1.2 eV, it missed the refractive index measured below the gap by 3% on average."}, "notes": ["In a magnet one shift for all transitions is crude, and those within an ion's own shell, which colour many such crystals, are missing. With Pu, spin–orbit coupling could lower the edge by anything from almost nothing to about 1.2 eV, and no value from this spectrum is corrected for that. If p, d or f levels of Pu form a band edge, spin–orbit coupling mixes them, which can brighten a weak or forbidden transition, though not one that parity forbids. r²SCAN misplaces the f levels of Pu, so the transitions from or to them are unreliable.", "Spin–orbit coupling, which is left out, splits a partly filled f shell, and may change the gap and this spectrum markedly.", "The onsets share the error of HSE06's gap. We have no test on such magnets, and in our tests on four magnetic dioxides of actinides HSE06 missed the measured gap by 0.3 eV on average.", "The remaining notes are on the crystal's structure and ground state.", "A partly filled 5f shell has several states in r²SCAN, and a calculation can end in one that is up to 0.1 eV per atom above the lowest, with another gap and another ranking of the magnetic orders.", "r²SCAN puts the filled 5f levels of plutonium too high and the empty ones too low, so the real gap may be much wider than r²SCAN's, as it was by 1.5 to 2 eV in our tests of three dioxides.", "With spin–orbit coupling a gap in r²SCAN is usually too narrow, so it needn't be nearer the real one than the gap without.", "r²SCAN can choose the wrong magnetic order, or give one to a crystal that really has none."], "caution": "The crystal's structure or ground state is in some doubt; see the notes after the results.", "structure": {"cell": {"a": 12.56, "b": 11.458, "c": 8.013, "beta": 92}, "sites": [["Cs", "4e", 0, 0.0645, 0.25], ["Cs", "8f", 0.1987, 0.4093, 0.4528], ["Pu", "4c", 0.25, 0.25, 0], ["O", "4e", 0, 0.5204, 0.25], ["O", "8f", 0.0714, 0.1832, 0.5829], ["O", "8f", 0.0782, 0.3424, -0.0067], ["O", "8f", 0.1869, 0.1237, 0.8844], ["O", "8f", 0.2223, 0.1805, 0.2032], ["H", "8f", 0.0137, 0.2419, 0.5644], ["H", "8f", 0.0304, 0.4263, 0.8382], ["H", "8f", 0.0594, 0.3843, 0.0929], ["H", "8f", 0.0971, 0.1875, 0.6986]], "relaxed_in": "r²SCAN", "starting_structure": "a measured one from the Crystallography Open Database"}, "values": {"refractive_index_at_long_wavelengths": 1.71, "electronic_permittivity": 2.93, "refractive_index_at_589_nm": 1.74, "refractive_index_at_589_nm_by_polarisation": {"at 6° from a": 1.65, "along b": 1.76, "nearly perpendicular to the ab plane": 1.81}, "birefringence_at_long_wavelengths": 0.143, "birefringence_at_589_nm": 0.157, "abbe_number": 30, "onset_of_direct_absorption_at_1_per_μm_eV": 4.14, "onset_above_band_gap_eV": 0.31, "onset_of_direct_absorption_at_10_per_μm_eV": 4.21, "direct_absorption_at_589_nm_per_μm": 0, "efficiency_of_an_ideal_solar_cell_0.5_μm_thick_by_direct_absorption_percent": 0.0}, "ground_state": {"method": "r²SCAN", "program": "dft", "energy_above_hull_meV_per_atom": 0, "magnetic_order": "ferromagnetic", "kind_of_order_is_decided_in_this_method": false}, "notes_on_the_results": {"notes": ["Every transition is moved up by 1.46 eV, which makes the least direct gap 3.83 eV, as in HSE06. That is also its band gap.", "The transition across r²SCAN's least direct gap, at Γ, is forbidden or nearly so: its Kane energy 2|p|²/m is under 0.01 eV. No transition at that point up to 3.0 eV higher has a mean Kane energy of 1 eV.", "Direct absorption that is under 1 per μm, but can still matter in a thick piece, begins at the least direct gap of 3.83 eV.", "The polarisations' onsets lie close together: their spread, from where one reaches 1 per μm to where all do, is 0.05 eV.", "Up to 11 eV, the mean ε₂, smoothed by 0.1 eV, has 9 peaks, of which the lowest in energy and the most prominent are 2.2 at 4.3 eV, 2.8 at 7.3 eV, 2.5 at 8.6 eV and 2.9 at 9.7 eV.", "The remaining notes are on the crystal's structure and ground state.", "The ground state's moments on plutonium are the spins alone, without the orbital moments that spin–orbit coupling brings. The real moments on plutonium, and their order, may be quite different, or they may vanish.", "The magnetic order is undecided, since the lowest states are too close to rank with confidence."]}, "run_times": {"this_property": ["HSE06 single point with band energies, 2 runs (42 atoms, 18 k-points, bands at 5 k-points, spin-polarised): 8.6 to 9.8 min each on 32 vCPUs (AMD EPYC).", "PBEsol+U single point, 2 runs (42 atoms, 9 k-points, spin-polarised): 38 s each on 4 vCPUs (AMD EPYC).", "PBEsol+U search for the lowest filling of the orbitals (42 atoms, 9 k-points, spin-polarised, light settings): 28 s on 4 vCPUs (AMD EPYC).", "r²SCAN single point with independent-particle optics, 2 runs (42 atoms, 80 k-points, spin-polarised): 1.7 min (1 k-point for the optics, 83 empty bands) and 43 min (148 empty bands, k·p interpolation between the k-points) on 16 vCPUs (AMD EPYC).", "Together these used 22 vCPU-hours."]}}